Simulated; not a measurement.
{"material": "amorphous SiO₂/largely crystalline HfO₂ with an oxide layer of Nd, at 3.6×10¹⁴ cations/cm²", "family": "thinner and thicker dipole layers between amorphous silica and largely crystalline hafnia", "design": {"dopant": "Nd", "codopant": null, "share": 50, "cations": 4}, "added_cations_1e14_per_cm2": {"Nd": 3.63}, "method": "Learned potentials made this structure. NEP89 quenched the two films, and PET-MAD relaxed them, and then, with every mass set to 25 u, melted the middle of the stack at 5000 K, held it at 3200 K for 4.5 ps, cooled it to 1400 K in 9 ps and then to 100 K, and relaxed it. r²SCAN in our DFT code at 500 eV (PAW, Γ point, dipole correction) then relaxed it for up to 12 steps, towards 0.12 eV/Å. Atoms tagged 0 stayed where the potentials put them, and those tagged 2 moved as one body. The undoped stacks' and crystalline oxides' values were calculated beforehand in our DFT code, with the same PAW files. A threshold shift is the vacuum step of a blank, which is the same stack with a layer of HfO₂, less this stack's. The learned potential is poor for open 4f shells, so it melted La in place of Nd, and only the DFT relaxation tells the two apart. There Nd is trivalent, with its 4f electrons held in the core, so their levels are left out of the gap. The blank's layer has as many cations as this one. What HSE06 adds to the blank is taken from a blank with eight. No cell was tested for whether bonds still join the silica to the hafnia.", "check_against_measurements": "At this dose the method failed its check. With La, Al and Y, mean shifts from the blank were 0.165 V off, where predicting no shift gives 0.166, though the three came out in the measured order. From the stack with no layer, which wasn't the check's zero, they were 0.05 V off. The measured values were interpolated or scaled from other doses, and the other elements and quantities are unchecked at this one. No measured shift was compared for Nd.", "limits": "There is no silicon channel, gate metal or fixed charge, and the layer was put at the interface by hand. The potentials have no explicit long-range electrostatics. PET-MAD's energies favour large dipoles more than r²SCAN's do, so it probably exaggerates differences between layers. The slab's free faces can set its gap. The melt's height is fixed by an assumed volume for each oxide, which the added thickness mostly repeats.", "note": "This is one small glass. Its step scatters from glass to glass by 0.6 to 1.2 V, depending on the layer, so only the mean of many is a prediction. A state's shares are as our DFT code divides it among the atoms, and another division would give other shares.", "caution": "Some of these results are doubtful; see the notes after them.", "zero_of_the_shifts": "The blank only adds HfO₂ to HfO₂, which should shift nothing, yet its vacuum step lies 0.21 ± 0.05 V from that of the stack with no layer, for an unknown cause. So the zero of these shifts is unsure by about that much, and those from the blank were mostly more negative than the measured ones.", "threshold_shift_of_all_cells_V": {"mean": -0.3, "standard_error": 0.073, "cells": 127, "mean_from_the_stack_with_no_layer": -0.086}, "r2SCAN": {"vacuum_step_hafnia_less_silica_eV": -2.505, "slab_gap_eV": 3.403, "highest_filled_state_shares": {"O": 0.95, "Si": 0.04, "Hf": 0.0, "Nd": 0.01}, "lowest_empty_state_shares": {"O": 0.46, "Si": 0.0, "Hf": 0.53, "Nd": 0.01}, "threshold_shift_V": 0.686, "largest_force_left_eV_per_angstrom": 0.1, "dopants": {"Nd": {"effective_coordination_number": 5.58, "oxygen_bond_angstrom": 2.445, "share_of_its_oxygens_on_Si": 0.57, "share_of_its_oxygens_on_Hf": 0.74}}, "Si_O_Si_bridges": 42, "oxygens_on_one_Si": 12, "O_O_bonds": 0}, "structure_from_the_learned_potentials": {"cell_angstrom": [10.5, 10.5, 28.0], "elements": "O O O Si O O Si Si O O O O O O Si O O Si Si O O O Si O O Si Si Si Si O O O Si Si O O O O O O O O O Si O Si O O O O O O Si Si Si O Si O Si O Si O O Si O Si Si O O O O O O O Hf Hf O O O Hf O O O Hf O Hf Hf O O O O Hf O Hf O O Hf O Hf O Hf O O Hf O Hf O O O O O O Hf O O O O Hf Hf Hf O O O O O Hf O Hf O O O Hf Hf Hf O O Hf O Hf O O O O O O Nd Nd O Nd O O O Nd O", "tags": "0101010001001100011110011111000000101000011100110011001110000000111100112121111221111222211111112111122221221222211122112221111212112112212211211111111111", "positions_angstrom": [[1.491, 1.993, 8.79], [2.21, 4.397, 10.055], [9.067, 2.102, 5.284], [5.841, 8.029, 11.435], [9.126, 8.83, 7.442], [3.1, 6.317, 12.536], [10.117, 4.784, 8.166], [3.852, 3.66, 6.453], [1.049, 8.034, 7.508], [5.125, 8.566, 10.066], [8.272, 7.332, 5.441], [5.706, 0.946, 8.011], [8.694, 2.74, 12.085], [0.442, 10.174, 8.624], [5.2, 6.271, 7.068], [8.322, 10.027, 5.246], [3.523, 3.583, 8.013], [0.944, 0.76, 9.666], [7.193, 2.471, 11.487], [0.824, 6.261, 11.358], [7.596, 10.025, 9.603], [2.605, 4.09, 5.541], [10.39, 8.672, 8.444], [1.982, 0.16, 10.706], [7.449, 8.148, 11.331], [10.205, 2.29, 11.808], [9.621, 0.12, 13.356], [0.817, 4.767, 10.79], [1.323, 4.971, 5.915], [8.034, 4.657, 5.638], [4.728, 7.453, 6.062], [4.507, 6.543, 8.515], [7.152, 0.854, 8.762], [3.943, 8.838, 6.358], [2.691, 7.603, 10.135], [4.949, 4.838, 6.363], [10.075, 4.686, 9.751], [9.481, 3.463, 7.462], [6.614, 1.457, 5.565], [8.233, 0.871, 7.543], [0.058, 4.29, 5.176], [7.207, 1.982, 9.93], [6.603, 1.357, 12.58], [3.943, 7.912, 9.173], [1.112, 4.947, 7.543], [1.286, 8.006, 5.896], [10.194, 1.505, 10.412], [3.642, 2.384, 10.524], [4.82, 10.1, 5.931], [6.773, 6.34, 7.329], [0.638, 3.612, 11.92], [9.706, 8.356, 9.909], [9.26, 3.594, 5.844], [5.319, 1.043, 6.421], [2.75, 2.976, 9.316], [1.801, 8.556, 12.437], [5.925, 1.699, 14.05], [9.29, 6.03, 7.526], [9.034, 8.709, 5.817], [0.013, 8.662, 5.168], [8.076, 6.075, 6.445], [2.578, 8.879, 5.507], [1.52, 6.485, 5.418], [8.101, 0.973, 5.92], [8.992, 10.073, 11.948], [2.128, 7.201, 11.611], [8.484, 9.186, 10.667], [9.94, 9.342, 14.289], [3.565, 8.89, 7.936], [4.25, 2.17, 6.025], [5.128, 8.913, 12.649], [0.249, 1.23, 12.939], [6.757, 5.218, 22.126], [9.781, 6.556, 17.401], [4.045, 5.455, 22.226], [0.262, 8.217, 18.072], [9.727, 3.741, 17.609], [0.848, 10.111, 18.767], [1.774, 5.152, 16.601], [4.161, 1.552, 22.265], [8.069, 0.104, 22.268], [6.657, 2.851, 15.056], [2.18, 3.874, 18.858], [8.461, 5.189, 18.465], [4.799, 4.482, 17.076], [6.826, 7.146, 21.44], [1.262, 3.411, 20.657], [5.123, 7.168, 22.659], [10.342, 3.335, 22.245], [4.252, 7.196, 17.987], [4.418, 2.133, 13.636], [4.702, 7.128, 13.818], [1.227, 8.736, 16.504], [1.226, 3.21, 17.085], [8.227, 1.129, 19.899], [3.208, 7.743, 14.9], [9.419, 8.926, 22.061], [8.011, 1.455, 17.056], [10.302, 5.45, 15.744], [7.09, 3.731, 18.942], [9.428, 0.698, 18.318], [7.885, 7.904, 22.832], [8.172, 6.028, 20.295], [9.035, 4.955, 21.82], [5.552, 1.802, 20.832], [4.542, 9.018, 18.616], [2.575, 1.962, 21.184], [4.755, 5.242, 20.411], [9.07, 9.392, 17.546], [2.19, 4.868, 21.663], [2.839, 10.344, 22.425], [8.344, 8.859, 20.351], [6.247, 3.724, 20.678], [0.251, 1.35, 16.84], [3.242, 9.44, 20.076], [0.158, 3.489, 15.24], [10.118, 6.615, 22.306], [4.034, 8.782, 21.895], [6.334, 5.341, 15.829], [1.401, 8.342, 14.409], [4.492, 3.502, 22.74], [5.353, 10.363, 22.386], [7.88, 3.142, 21.724], [4.99, 5.216, 14.32], [8.324, 4.724, 15.535], [8.765, 2.638, 15.627], [1.608, 6.949, 18.988], [9.246, 1.647, 21.602], [7.074, 6.127, 17.522], [0.067, 0.198, 22.213], [0.256, 6.708, 14.42], [3.326, 5.468, 17.933], [6.689, 10.462, 20.76], [2.033, 0.21, 16.452], [2.176, 10.37, 14.565], [2.738, 7.196, 22.121], [1.548, 0.066, 20.692], [3.799, 10.21, 17.246], [1.154, 6.673, 20.914], [5.659, 8.616, 20.492], [0.208, 1.709, 20.008], [10.384, 4.959, 20.22], [0.696, 8.642, 21.028], [6.011, 10.434, 18.682], [6.37, 7.322, 15.119], [3.356, 0.264, 12.368], [4.302, 4.22, 12.093], [6.365, 3.805, 11.61], [5.379, 1.735, 17.151], [2.83, 2.074, 16.713], [8.657, 0.96, 14.405], [5.533, 6.537, 11.914], [7.717, 9.341, 15.554], [5.939, 0.424, 15.12]]}, "structure_after_r2SCAN": {"cell_angstrom": [10.5, 10.5, 28.0], "elements": "O O O Si O O Si Si O O O O O O Si O O Si Si O O O Si O O Si Si Si Si O O O Si Si O O O O O O O O O Si O Si O O O O O O Si Si Si O Si O Si O Si O O Si O Si Si O O O O O O O Hf Hf O O O Hf O O O Hf O Hf Hf O O O O Hf O Hf O O Hf O Hf O Hf O O Hf O Hf O O O O O O Hf O O O O Hf Hf Hf O O O O O Hf O Hf O O O Hf Hf Hf O O Hf O Hf O O O O O O Nd Nd O Nd O O O Nd O", "tags": "0101010001001100011110011111000000101000011100110011001110000000111100112121111221111222211111112111122221221222211122112221111212112112212211211111111111", "positions_angstrom": [[1.491, 1.993, 8.79], [2.144, 4.294, 10.121], [9.067, 2.102, 5.284], [5.74, 7.905, 11.451], [9.126, 8.83, 7.442], [2.995, 6.151, 12.35], [10.117, 4.784, 8.166], [3.852, 3.66, 6.453], [1.049, 8.034, 7.508], [4.918, 8.529, 10.184], [8.272, 7.332, 5.441], [5.706, 0.946, 8.011], [8.566, 2.606, 12.188], [0.434, 10.162, 8.684], [5.2, 6.271, 7.068], [8.322, 10.027, 5.246], [3.523, 3.583, 8.013], [0.911, 0.788, 9.696], [7.084, 2.395, 11.51], [0.681, 6.158, 11.303], [7.503, 9.954, 9.528], [2.605, 4.09, 5.541], [10.39, 8.672, 8.444], [1.92, 0.225, 10.779], [7.332, 8.03, 11.224], [10.082, 2.186, 11.868], [9.442, -0.089, 13.265], [0.714, 4.636, 10.808], [1.323, 4.971, 5.915], [8.034, 4.657, 5.638], [4.728, 7.453, 6.062], [4.507, 6.543, 8.515], [7.152, 0.854, 8.762], [3.943, 8.838, 6.358], [2.526, 7.492, 9.977], [4.949, 4.838, 6.363], [10.015, 4.571, 9.736], [9.481, 3.463, 7.462], [6.614, 1.457, 5.565], [8.233, 0.871, 7.543], [0.058, 4.29, 5.176], [7.212, 1.945, 9.953], [6.41, 1.234, 12.51], [3.857, 7.875, 9.15], [1.112, 4.947, 7.543], [1.286, 8.006, 5.896], [10.135, 1.517, 10.416], [3.715, 2.361, 10.428], [4.82, 10.1, 5.931], [6.773, 6.34, 7.329], [0.502, 3.527, 11.982], [9.646, 8.275, 9.86], [9.26, 3.594, 5.844], [5.319, 1.043, 6.421], [2.756, 2.944, 9.292], [1.7, 8.395, 12.301], [5.634, 1.516, 13.928], [9.29, 6.03, 7.526], [9.034, 8.709, 5.817], [0.013, 8.662, 5.168], [8.076, 6.075, 6.445], [2.578, 8.879, 5.507], [1.52, 6.485, 5.418], [8.101, 0.973, 5.92], [8.868, 9.969, 11.822], [2.02, 7.053, 11.451], [8.374, 9.067, 10.557], [9.73, 9.084, 14.146], [3.565, 8.89, 7.936], [4.25, 2.17, 6.025], [5.078, 8.746, 12.732], [0.066, 1.063, 12.966], [6.352, 4.67, 21.888], [9.455, 6.022, 17.224], [3.64, 4.907, 21.988], [-0.104, 7.736, 17.844], [9.301, 3.06, 17.459], [0.496, 9.615, 18.525], [1.436, 4.695, 16.411], [3.757, 1.004, 22.027], [7.664, -0.445, 22.03], [6.327, 2.609, 15.008], [1.77, 3.37, 18.654], [8.119, 4.644, 18.249], [4.437, 3.96, 16.912], [6.422, 6.597, 21.202], [0.858, 2.863, 20.419], [4.718, 6.62, 22.421], [9.938, 2.787, 22.007], [3.877, 6.695, 17.743], [4.142, 1.945, 13.482], [4.53, 6.899, 13.757], [0.894, 8.262, 16.304], [0.876, 2.743, 16.856], [7.843, 0.575, 19.672], [2.958, 7.48, 14.757], [9.014, 8.377, 21.823], [7.62, 0.889, 16.808], [10.036, 5.084, 15.499], [6.688, 3.158, 18.711], [9.056, 0.242, 18.078], [7.48, 7.355, 22.594], [7.767, 5.48, 20.057], [8.63, 4.407, 21.582], [5.147, 1.254, 20.594], [4.19, 8.515, 18.379], [2.171, 1.414, 20.946], [4.35, 4.694, 20.173], [8.734, 8.922, 17.288], [1.786, 4.32, 21.425], [2.435, 9.796, 22.187], [7.939, 8.311, 20.113], [5.842, 3.176, 20.44], [-0.083, 0.875, 16.623], [2.858, 8.909, 19.83], [-0.196, 3.098, 15.071], [9.713, 6.067, 22.068], [3.63, 8.234, 21.657], [6.014, 4.922, 15.697], [1.146, 7.995, 14.206], [4.087, 2.954, 22.502], [4.948, 9.815, 22.148], [7.475, 2.594, 21.486], [4.672, 4.956, 14.219], [8.048, 4.382, 15.455], [8.432, 2.286, 15.534], [1.237, 6.444, 18.774], [8.841, 1.099, 21.364], [6.671, 5.6, 17.452], [-0.338, -0.351, 21.975], [0.009, 6.354, 14.199], [2.989, 4.958, 17.768], [6.284, 9.914, 20.522], [1.688, -0.245, 16.332], [1.917, 10.027, 14.449], [2.333, 6.647, 21.883], [1.144, -0.482, 20.454], [3.471, 9.783, 17.083], [0.75, 6.124, 20.676], [5.255, 8.068, 20.254], [-0.19, 1.171, 19.782], [9.963, 4.408, 19.968], [0.292, 8.093, 20.79], [5.654, 9.934, 18.47], [6.144, 7.002, 15.086], [3.221, -0.039, 12.461], [4.156, 4.05, 11.99], [6.276, 3.728, 11.684], [5.021, 1.281, 16.981], [2.489, 1.629, 16.562], [8.369, 0.651, 14.272], [5.435, 6.401, 11.891], [7.41, 9.138, 15.341], [5.571, 0.2, 14.941]]}, "notes_on_the_results": {"known_limit": "Where our DFT code holds a lanthanide's 4f shell in the core, it uses pslibrary's PAW files with an added f projector. That projector was set by agreement with VASP, so a repeat in VASP isn't wholly independent. "}, "run_times": ["melt and quench of 2 cells with the learned potential PET-MAD, 64 runs (154 atoms): 2,499 to 5,071 s each on 4 vCPUs (AMD EPYC, Intel Xeon).", "r²SCAN relaxation in our DFT code, 127 runs (154 atoms): 107 to 627 s each on 16 vCPUs (AMD EPYC, Intel Xeon).", "HSE06 single point in our DFT code, 4 runs (154 atoms): 523 to 857 s each on 16 vCPUs (AMD EPYC, Intel Xeon)."]}